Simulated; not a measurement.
{"formula": "La2Cu3InGa4", "space_group": "P-4m2", "property": "electric field gradients and quadrupole couplings", "method": {"name": "r²SCAN", "program": "dft", "known_error": "In our tests on 74 crystals, 83 quadrupole couplings of various elements lay typically 10% from the measured ones, and within 25% four times in five, though small ones can be far off."}, "notes": ["The gradients are for atoms at rest. Vzz is the tensor's principal value of largest size. A coupling is the size of eQVzz/h, for the isotope's tabulated quadrupole moment Q (Stone, IAEA, INDC(NDS)-0833, 2021). A site's number counts its element's sites in the structure's order.", "Spin–orbit coupling is left out, which can move the gradients at and beside In. In our tests it moved some heavy elements' by next to nothing, and Bi's in Bi₂Se₃ by over half."], "caution": "Some of these results are doubtful; see the notes after them.", "values": {"sites": {"La": {"Vzz_1e21_V_per_m2": 6.99, "asymmetry": 0.44, "isotope": "139La", "quadrupole_coupling_size_MHz": 34.8, "highest_NQR_line_MHz": 7.32}, "Cu1": {"Vzz_1e21_V_per_m2": -1.67, "asymmetry": 0.0, "Vzz_axis": "along c", "isotope": "63Cu", "quadrupole_coupling_size_MHz": 8.87, "highest_NQR_line_MHz": 4.44}, "Cu2": {"Vzz_1e21_V_per_m2": 0.2, "asymmetry": 0.25, "Vzz_axis": "along c (towards a neighbouring Ga)", "isotope": "63Cu", "quadrupole_coupling_size_MHz": 1.07, "highest_NQR_line_MHz": 0.541}, "In": {"Vzz_1e21_V_per_m2": -7.4, "asymmetry": 0.0, "isotope": "115In", "quadrupole_coupling_size_MHz": 138, "highest_NQR_line_MHz": 23.0}, "Ga1": {"Vzz_1e21_V_per_m2": -5.71, "asymmetry": 0.0, "isotope": "69Ga", "quadrupole_coupling_size_MHz": 23.6, "highest_NQR_line_MHz": 11.8}, "Ga2": {"Vzz_1e21_V_per_m2": -5.09, "asymmetry": 0.0, "isotope": "69Ga", "quadrupole_coupling_size_MHz": 21.0, "highest_NQR_line_MHz": 10.5}, "Ga3": {"Vzz_1e21_V_per_m2": 0.39, "asymmetry": 0.87, "isotope": "69Ga", "quadrupole_coupling_size_MHz": 1.59, "highest_NQR_line_MHz": 0.892}}}, "structure": {"cell": {"a": 4.288, "c": 10.556}, "sites": [["La", "2g", 0, 0.5, 0.2626], ["Cu", "1a", 0, 0, 0], ["Cu", "2g", 0, 0.5, 0.6201], ["In", "1b", 0.5, 0.5, 0], ["Ga", "1c", 0.5, 0.5, 0.5], ["Ga", "1d", 0, 0, 0.5], ["Ga", "2g", 0, 0.5, 0.8486]], "relaxed_in": "r²SCAN", "starting_structure": "a calculated one from the Alexandria database"}, "ground_state": {"method": "r²SCAN", "program": "dft", "energy_above_hull_meV_per_atom": 15, "magnetic_order": "none"}, "notes_on_the_results": {"notes": ["At Cu2, a coarser mesh of k-points changes the gradient by 20%.", "By Löwdin's projections, Cu1's d orbitals hold 9.72 electrons, and dxy + dx²−y² − (dxz + dyz)/2 − dz² is +0.02, with z along the axis of Vzz; Cu2's d orbitals hold 9.67 electrons, and dxy + dx²−y² − (dxz + dyz)/2 − dz² is −0.01, with z along the axis of Vzz. These counts move charge from anions to cations, so they compare only between sites with like neighbours, and to about 0.03 electron. A positive imbalance makes Vzz more positive, but uneven p orbitals, which aren't counted, often outweigh it.", "At La, In, Ga1, Ga2 and Ga3, a coarser mesh of k-points may change the gradient by up to a quarter, or by 0.04 × 10²¹ V/m² where it is small.", "Where the asymmetry is near 1, Vzz's sign and axis say little."]}, "run_times": {"this_property": ["r²SCAN single point with electric field gradients (10 atoms, 2,000 k-points): 37 s on 16 vCPUs (AMD EPYC).", "r²SCAN single point with electric field gradients (10 atoms, 968 k-points): 60 s on 4 vCPUs (AMD EPYC).", "r²SCAN single point (10 atoms, 432 k-points): 47 s on 4 vCPUs (AMD EPYC).", "Together these used 17 vCPU-minutes."]}}